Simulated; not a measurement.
{"formula": "CmF3", "space_group": "P6_3/mmc", "property": "relaxed structure and formation energy", "method": {"name": "r²SCAN", "program": "dft", "known_error": "On compounds of Pa to Cm in our tests, with or without rVV10, it missed over 50 measured formation enthalpies by 0.07 to 0.08 eV per atom and 147 volumes by 2.2% on average."}, "notes": ["DFT took every step of the relaxation. No distortion of lower symmetry was looked for, except any that an order of spins or orbitals brings, so the crystal may be unstable against one.", "The values with spin–orbit coupling rest on a further run, with no atom moved and the spins started along c. All the others leave it out. With Pa to Cm we haven't tested the coupling's effect on the formation energy against measurement, and it can differ much between functionals and between programs.", "The hull is built from a list of measured and predicted phases of these elements, in the same method. Most of those were relaxed by a learned potential and then loosely by DFT, which in a few left the potential's cell as it was.", "In our tests the cohesive energies of Th to Cm missed by up to 1 eV per atom.", "The density takes Cm's mass number as 247.", "A label such as F1 counts that element's sites, in the structure's order.", "Nearly all the compounds of Cm from which the hull is built are copies of like elements' compounds, so a missing competing phase is likelier than usual.", "Curium has no stable isotope, so this crystal is radioactive.", "The gap of a halide in r²SCAN is typically 25 to 35% too narrow, by our tests.", "With spin–orbit coupling a gap in r²SCAN is usually too narrow, so it needn't be nearer the real one than the gap without.", "r²SCAN can choose the wrong magnetic order, or give one to a crystal that really has none."], "caution": "Some of these results are doubtful; see the notes after them.", "structure": {"cell": {"a": 4.063, "c": 7.209}, "sites": [["Cm", "2c", "1/3", "2/3", 0.25], ["F", "2b", 0, 0, 0.25], ["F", "4f", "1/3", "2/3", 0.5795]], "relaxed_in": "r²SCAN", "before_relaxation": {"source": "a guess, made by putting other elements into another crystal's structure, with its cell estimated from like compounds, by learned potentials and a fit to DFT's volumes", "space_group": "P6_3/mmc", "cell": {"a": 4.087, "c": 7.126}, "sites": [["Cm", "2c", "1/3", "2/3", 0.25], ["F", "2b", 0, 0, 0.25], ["F", "4f", "1/3", "2/3", 0.579]]}}, "values": {"formation_energy_eV_per_atom": -4.236, "energy_above_hull_meV_per_atom": 34, "cohesive_energy_eV_per_atom": 5.84, "band_gap_eV": 4.55, "gap_is_direct": false, "least_direct_gap_eV": 5.82, "density_g_per_cm3": 9.8, "volume_Å3_per_atom": 12.88, "magnetic_order": "ferromagnetic", "kind_of_order_is_decided_in_this_method": false, "net_moment_μB_per_formula_unit": 7.0, "formation_energy_with_spin_orbit_eV_per_atom": -4.205, "band_gap_with_spin_orbit_eV": 3.67, "dimensions_of_bonding": 3, "is_polar": false, "nearest_neighbours_Å": {"Cm–F": 2.35}, "neighbours": {"Cm": "11 F (3 at 2.35, 2 at 2.38 and 6 at 2.65 Å)", "F1": "3 Cm at 2.35 Å", "F2": "4 Cm (1 at 2.38 and 3 at 2.65 Å)"}}, "notes_on_the_results": {"notes": ["The lowest orders that were compared lie within 1 meV per magnetic atom of each other, so in this method the crystal would order only below about 10 K, if at all, unless other pairs of spins couple more strongly.", "Through its 11 F, Cm shares faces with 6 Cm, and edges with 6 Cm.", "The formation energy is relative to antiferromagnetic distorted double hcp Cm and F₂ molecules.", "The crystal lies 34 meV per atom above another structure of this formula, one built by analogy with a form of SmF₃, in space group Pnma. That structure has a formation energy of −4.270 eV per atom and 13.4 Å³ per atom, and is listed with 16 atoms in its primitive cell. On its own mesh of k-points, that structure's gap is 4.9 eV in r²SCAN (a full calculation may find another magnetic order, and a gap that differs by about 1 eV).", "The relaxed crystal is itself among the listed phases, one built by analogy with a form of PuF₃.", "The magnetic order is undecided, since the lowest states are too close to rank with confidence.", "The gap depends on the order: in r²SCAN and on the same k-points, another state, with opposed spins and no net moment, has a gap that is 0.16 eV wider.", "The band gap runs from the top of the valence bands at Γ in the majority spin to the bottom of the conduction bands at K in the other. The least direct gap within one spin lies at Γ.", "The lowest mixture of other formulas isn't listed, since one of its compounds is held out so that predictions can be checked on it. It counts in the hull as any other does."]}, "run_times": {"relaxation_and_ground_state": ["r²SCAN single point, 10 runs (spin-polarised): from 15 s (8 atoms, 192 k-points, light settings) to 49 s (16 atoms, 72 k-points, light settings) on 4 vCPUs (Intel Xeon), summing to 5.1 min.", "r²SCAN single point, 3 runs (spin-polarised): from 14 s (32 atoms, 48 k-points, light settings) to 74 s (32 atoms, 216 k-points) on 16 vCPUs, summing to 1.8 min.", "r²SCAN relaxation (8 atoms, 144 k-points, spin-polarised, 6 steps): 54 s on 4 vCPUs (Intel Xeon).", "r²SCAN single point with band energies (8 atoms, 864 k-points, bands at 65 k-points, spin-polarised): 9 s on 16 vCPUs (AMD EPYC).", "r²SCAN single point with band energies, 2 runs (8 atoms, spin-polarised): 17 s (75 k-points, bands at 13 k-points) and 54 s (864 k-points, bands at 12 k-points) on 4 vCPUs (Intel Xeon).", "r²SCAN+SOC single point with band energies (8 atoms, 75 k-points, bands at 13 k-points): 2.1 min on 4 vCPUs (Intel Xeon).", "r²SCAN+SOC single point with band energies (8 atoms, 75 k-points, with a search for the band edges over many further k-points): 63 s on 16 vCPUs (Intel Xeon).", "Together these used 85 vCPU-minutes."]}}